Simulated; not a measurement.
{"material": "amorphous SiO₂/largely crystalline HfO₂ with an oxide layer of 75% Gd and 25% Be", "family": "dipole layers between amorphous silica and largely crystalline hafnia", "design": {"dopant": "Be", "codopant": "Gd", "share": 75}, "added_cations_1e14_per_cm2": {"Be": 1.81, "Gd": 5.44}, "method": "Learned potentials made this structure. NEP89 quenched the two films, and PET-MAD relaxed them, and then, with every mass set to 25 u, melted the middle of the stack at 5000 K, held it at 3200 K for 4.5 ps, cooled it to 1400 K in 9 ps and then to 100 K, and relaxed it. r²SCAN in VASP at 420 eV (PAW, Γ point, dipole correction) then relaxed it for up to 12 steps, towards 0.12 eV/Å. Atoms tagged 0 stayed where the potentials put them, and those tagged 2 moved as one body. A threshold shift is the vacuum step of a blank, which is the same stack with a layer of HfO₂, less this stack's. The learned potential is poor for open 4f shells, so it melted Y in place of Gd, and only the DFT relaxation tells the two apart. There Gd is trivalent, with its 4f electrons held in the core, so their levels are left out of the gap. Our DFT code has no PAW file of Eu, Gd or Yb with 4f in the core, so VASP calculated these cells. The undoped ones are our DFT code's.", "check_against_measurements": "This method missed its check: for six elements, differences between mean shifts were 0.32 V off, where 0.25 was allowed and predicting no change gives 0.44. That supports a large change's direction, and not its size. The other quantities are unchecked. No measured shift was compared for Be. Measured with Gd alone, in other stacks: about −0.35 V from a cap of unknown dose, though +0.11 V without the gate's silicon overlayer (Caraveo-Frescas et al., Applied Physics Letters, 2012).", "limits": "There is no silicon channel, gate metal or fixed charge, and the layer was put at the interface by hand. The potentials have no explicit long-range electrostatics. PET-MAD's energies favour large dipoles more than r²SCAN's do, so it probably exaggerates differences between layers. The slab's free faces can set its gap. The melt's height is fixed by an assumed volume for each oxide, which the added thickness mostly repeats.", "note": "This is one small glass. Its step scatters from glass to glass by 0.6 to 1.2 V, depending on the layer, so only the mean of many is a prediction. A state's shares are of its weight inside VASP's PAW spheres, and another division would give other shares.", "zero_of_the_shifts": "The blank only adds HfO₂ to HfO₂, which should shift nothing, yet its vacuum step lies 0.26 ± 0.05 V from that of the stack with no layer, for an unknown cause. So the zero of these shifts is unsure by about that much, and those from the blank were mostly more negative than the measured ones.", "threshold_shift_of_all_cells_V": {"mean": -0.339, "standard_error": 0.062, "cells": 125, "mean_from_the_stack_with_no_layer": -0.072}, "r2SCAN": {"vacuum_step_hafnia_less_silica_eV": 0.19, "slab_gap_eV": 3.705, "highest_filled_state_shares": {"O": 0.93, "Si": 0.0, "Hf": 0.07, "Gd": 0.01, "Be": 0.0}, "lowest_empty_state_shares": {"O": 0.34, "Si": 0.14, "Hf": 0.03, "Gd": 0.48, "Be": 0.01}, "threshold_shift_V": -1.683, "largest_force_left_eV_per_angstrom": 0.052, "dopants": {"Be": {"effective_coordination_number": 2.98, "oxygen_bond_angstrom": 1.541, "share_of_its_oxygens_on_Si": 0.67, "share_of_its_oxygens_on_Hf": 0.17}, "Gd": {"effective_coordination_number": 4.8, "oxygen_bond_angstrom": 2.285, "share_of_its_oxygens_on_Si": 0.59, "share_of_its_oxygens_on_Hf": 0.32}}, "Si_O_Si_bridges": 40, "oxygens_on_one_Si": 17, "O_O_bonds": 0}, "HSE06_on_that_structure": {"slab_gap_eV": 4.695}, "structure_from_the_learned_potentials": {"cell_angstrom": [10.5, 10.5, 29.0], "elements": "O Si Si O O Si Si O O Si O O Si O O O O O Si O O O O O O O O O Si O O Si O O O Si Si O O O Si O O O Si O O Si O O Si Si Si O Si O O O O Si O O Si Si Si O Si Si O O O O Hf Hf O Hf Hf O O O Hf Hf O O O O O O O O O O Hf O O O Hf Hf Hf O O O O O O Hf O Hf O O O O O O O O O Hf Hf Hf O O O Hf O O O Hf O O Hf Hf Hf O O Hf O O Hf O O Hf O Hf O Gd O Gd Be O Gd O Gd O Gd O O Be O O O Gd O", "tags": "1000101111101001001100001010101011101111000010000101110001101010001001101211121122121222121222211212211122211212112222212111111212112122221111221111111111111111111", "positions_angstrom": [[10.114, 0.042, 10.1], [2.773, 7.508, 6.167], [5.548, 6.995, 6.971], [3.584, 1.217, 7.912], [2.491, 1.597, 10.222], [3.217, 6.475, 8.677], [10.456, 5.001, 10.687], [2.496, 1.173, 16.487], [4.622, 10.483, 10.105], [6.123, 10.276, 10.783], [7.63, 2.571, 9.39], [2.497, 7.604, 7.766], [5.39, 1.403, 14.847], [8.548, 8.969, 6.009], [0.393, 4.509, 6.745], [9.008, 9.289, 12.242], [6.854, 7.806, 7.483], [10.115, 5.268, 9.108], [3.885, 1.332, 9.5], [6.085, 8.943, 11.68], [9.142, 8.653, 8.579], [6.147, 5.694, 6.209], [2.276, 0.732, 5.779], [8.913, 0.657, 7.546], [0.744, 6.273, 11.337], [10.33, 0.14, 5.402], [8.938, 1.468, 12.254], [8.212, 4.478, 7.453], [9.8, 0.052, 11.725], [4.796, 1.503, 5.629], [6.928, 1.432, 14.182], [2.027, 4.667, 6.699], [3.065, 6.687, 10.254], [8.131, 1.449, 18.394], [4.9, 2.534, 9.96], [0.05, 9.358, 9.0], [6.172, 3.388, 9.488], [2.523, 3.808, 17.8], [6.355, 1.109, 11.719], [2.601, 2.494, 12.617], [6.69, 4.342, 6.91], [7.545, 0.778, 5.286], [4.416, 7.71, 6.015], [2.776, 3.269, 6.289], [9.673, 0.834, 18.768], [5.593, 3.934, 8.052], [2.401, 5.958, 5.731], [9.656, 5.201, 7.561], [9.346, 6.672, 6.95], [0.054, 3.947, 17.681], [8.824, 0.057, 6.014], [3.322, 3.554, 13.725], [1.781, 7.463, 10.975], [1.021, 8.428, 9.928], [1.202, 10.078, 6.107], [2.55, 5.073, 8.187], [4.798, 6.534, 8.331], [9.048, 4.923, 11.484], [6.51, 4.627, 10.486], [6.364, 1.635, 6.042], [7.327, 3.484, 12.684], [6.475, 1.238, 7.625], [7.372, 1.865, 12.696], [3.366, 1.736, 6.396], [7.773, 1.135, 8.608], [0.888, 9.844, 7.697], [7.454, 4.863, 11.813], [8.456, 7.984, 7.275], [6.737, 3.186, 5.798], [6.948, 6.207, 12.54], [7.318, 10.461, 9.662], [1.851, 8.677, 5.513], [8.052, 8.506, 19.506], [4.545, 2.222, 23.289], [7.313, 9.406, 17.711], [6.251, 0.57, 18.17], [1.036, 3.285, 19.519], [2.794, 1.073, 23.713], [1.052, 6.499, 18.18], [2.999, 6.686, 16.113], [2.792, 10.139, 22.185], [6.297, 10.138, 22.184], [4.55, 2.76, 14.441], [4.544, 3.475, 21.707], [5.953, 2.197, 19.375], [6.297, 8.765, 23.654], [9.795, 8.764, 23.665], [8.056, 8.727, 21.702], [4.424, 9.958, 18.01], [2.792, 6.326, 23.714], [7.918, 4.488, 18.185], [4.545, 0.75, 21.898], [9.792, 4.884, 22.19], [8.044, 6.003, 21.894], [6.296, 1.073, 23.712], [2.783, 9.723, 20.077], [7.873, 3.12, 19.62], [4.544, 7.472, 23.286], [1.35, 2.811, 16.457], [1.036, 8.726, 21.702], [8.047, 3.477, 21.705], [4.922, 7.303, 17.838], [2.894, 1.997, 19.624], [6.298, 9.929, 20.012], [1.044, 0.754, 21.896], [2.791, 4.886, 22.192], [4.543, 6.0, 21.899], [1.224, 8.173, 19.512], [1.491, 9.279, 17.839], [6.296, 3.514, 23.66], [5.702, 1.308, 16.42], [8.046, 0.753, 21.893], [3.029, 7.237, 19.546], [9.897, 4.677, 20.089], [1.043, 3.475, 21.71], [2.79, 8.766, 23.653], [6.294, 6.325, 23.712], [8.046, 2.22, 23.287], [6.294, 4.886, 22.189], [2.594, 0.414, 18.347], [4.545, 8.725, 21.702], [9.742, 2.16, 19.932], [6.376, 7.362, 19.949], [9.702, 5.73, 18.424], [6.26, 4.621, 20.13], [9.809, 7.447, 19.758], [4.81, 4.733, 18.041], [8.046, 7.472, 23.285], [0.716, 1.471, 18.289], [9.79, 3.512, 23.663], [3.058, 5.916, 17.85], [4.636, 8.52, 19.558], [1.041, 7.473, 23.286], [2.697, 4.621, 20.119], [9.791, 6.321, 23.714], [9.795, 10.134, 22.187], [9.794, 1.069, 23.714], [1.042, 6.001, 21.898], [4.319, 3.467, 19.561], [9.607, 10.312, 17.382], [8.108, 6.98, 18.008], [6.394, 5.921, 18.521], [2.794, 3.515, 23.665], [1.043, 2.219, 23.292], [5.376, 7.844, 14.238], [7.485, 8.392, 13.494], [0.084, 1.726, 15.192], [0.434, 10.033, 15.688], [2.084, 2.719, 11.114], [0.687, 0.434, 12.542], [2.857, 10.254, 12.971], [2.617, 8.181, 12.147], [4.675, 6.816, 12.537], [0.798, 3.653, 11.096], [4.046, 8.506, 15.85], [3.793, 4.927, 13.064], [9.639, 10.073, 19.895], [8.454, 9.527, 16.672], [8.772, 9.075, 15.244], [4.599, 0.125, 14.262], [2.24, 9.326, 14.738], [0.354, 2.529, 13.269], [1.967, 3.672, 14.695]]}, "structure_after_r2SCAN": {"cell_angstrom": [10.5, 10.5, 29.0], "elements": "O Si Si O O Si Si O O Si O O Si O O O O O Si O O O O O O O O O Si O O Si O O O Si Si O O O Si O O O Si O O Si O O Si Si Si O Si O O O O Si O O Si Si Si O Si Si O O O O Hf Hf O Hf Hf O O O Hf Hf O O O O O O O O O O Hf O O O Hf Hf Hf O O O O O O Hf O Hf O O O O O O O O O Hf Hf Hf O O O Hf O O O Hf O O Hf Hf Hf O O Hf O O Hf O O Hf O Hf O Gd O Gd Be O Gd O Gd O Gd O O Be O O O Gd O", "tags": "1000101111101001001100001010101011101111000010000101110001101010001001101211121122121222121222211212211122211212112222212111111212112122221111221111111111111111111", "positions_angstrom": [[10.099, 0.056, 10.064], [2.773, 7.508, 6.167], [5.548, 6.995, 6.971], [3.584, 1.217, 7.912], [2.541, 1.451, 10.286], [3.217, 6.475, 8.677], [10.463, 4.972, 10.658], [2.06, 1.395, 16.268], [4.657, 10.395, 9.947], [6.104, 10.175, 10.705], [7.625, 2.565, 9.389], [2.497, 7.604, 7.766], [5.154, 1.542, 14.736], [8.548, 8.969, 6.009], [0.393, 4.509, 6.745], [8.946, 9.254, 12.156], [6.854, 7.806, 7.483], [10.115, 5.268, 9.108], [3.913, 1.276, 9.491], [6.048, 8.803, 11.524], [9.142, 8.653, 8.579], [6.147, 5.694, 6.209], [2.276, 0.732, 5.779], [8.913, 0.657, 7.546], [0.694, 6.258, 11.339], [10.33, 0.14, 5.402], [8.743, 1.421, 12.148], [8.212, 4.478, 7.453], [9.678, 0.062, 11.674], [4.796, 1.503, 5.629], [6.723, 1.492, 14.148], [2.027, 4.667, 6.699], [3.021, 6.673, 10.244], [7.692, 1.718, 18.206], [4.904, 2.506, 9.954], [0.05, 9.358, 9.0], [6.166, 3.382, 9.484], [2.096, 4.073, 17.559], [6.217, 0.968, 11.708], [2.428, 2.518, 12.562], [6.69, 4.342, 6.91], [7.545, 0.778, 5.286], [4.416, 7.71, 6.015], [2.776, 3.269, 6.289], [9.253, 1.123, 18.549], [5.593, 3.934, 8.052], [2.401, 5.958, 5.731], [9.656, 5.201, 7.561], [9.346, 6.672, 6.95], [-0.375, 4.224, 17.434], [8.824, 0.057, 6.014], [3.1, 3.661, 13.602], [1.736, 7.45, 10.972], [0.991, 8.397, 9.903], [1.202, 10.078, 6.107], [2.55, 5.073, 8.187], [4.798, 6.534, 8.331], [9.091, 4.742, 11.533], [6.54, 4.656, 10.422], [6.364, 1.635, 6.042], [7.195, 3.422, 12.573], [6.475, 1.238, 7.625], [7.207, 1.807, 12.65], [3.366, 1.736, 6.396], [7.773, 1.135, 8.608], [0.888, 9.844, 7.697], [7.453, 4.816, 11.786], [8.456, 7.984, 7.275], [6.737, 3.186, 5.798], [6.981, 6.15, 12.533], [7.338, 10.448, 9.646], [1.851, 8.677, 5.513], [7.614, 8.739, 19.283], [4.081, 2.489, 23.027], [6.957, 9.687, 17.513], [5.852, 0.811, 18.044], [0.59, 3.567, 19.291], [2.33, 1.341, 23.451], [0.614, 6.76, 17.946], [2.62, 6.877, 15.876], [2.328, 10.407, 21.923], [5.833, 10.405, 21.922], [4.363, 2.903, 14.284], [4.08, 3.742, 21.445], [5.526, 2.469, 19.172], [5.833, 9.032, 23.392], [9.331, 9.032, 23.403], [7.591, 8.994, 21.44], [4.011, 10.206, 17.817], [2.328, 6.594, 23.452], [7.479, 4.745, 17.943], [4.081, 1.018, 21.636], [9.328, 5.152, 21.928], [7.58, 6.27, 21.632], [5.831, 1.34, 23.45], [2.313, 9.975, 19.833], [7.44, 3.397, 19.384], [4.08, 7.74, 23.024], [0.946, 3.054, 16.272], [0.572, 8.994, 21.44], [7.583, 3.744, 21.443], [4.484, 7.549, 17.629], [2.499, 2.256, 19.359], [5.841, 10.161, 19.792], [0.579, 1.021, 21.634], [2.327, 5.153, 21.93], [4.079, 6.267, 21.637], [0.779, 8.43, 19.273], [1.06, 9.544, 17.612], [5.832, 3.782, 23.398], [5.34, 1.556, 16.312], [7.582, 1.021, 21.632], [2.579, 7.498, 19.305], [9.445, 4.95, 19.832], [0.579, 3.743, 21.448], [2.326, 9.033, 23.392], [5.83, 6.592, 23.45], [7.582, 2.488, 23.025], [5.83, 5.154, 21.927], [2.189, 0.662, 18.138], [4.081, 8.992, 21.44], [9.314, 2.445, 19.698], [5.93, 7.616, 19.7], [9.262, 5.993, 18.172], [5.826, 4.889, 19.88], [9.365, 7.707, 19.496], [4.368, 4.994, 17.824], [7.582, 7.74, 23.023], [0.326, 1.763, 18.094], [9.326, 3.78, 23.401], [2.614, 6.159, 17.63], [4.185, 8.753, 19.341], [0.577, 7.741, 23.024], [2.25, 4.878, 19.862], [9.327, 6.588, 23.452], [9.33, 10.402, 21.925], [9.33, 1.337, 23.453], [0.578, 6.268, 21.636], [3.891, 3.719, 19.336], [9.224, 10.669, 17.144], [7.656, 7.232, 17.765], [5.954, 6.167, 18.287], [2.33, 3.783, 23.403], [0.579, 2.487, 23.03], [5.24, 7.886, 14.131], [7.396, 8.339, 13.462], [-0.312, 2.017, 15.001], [0.158, 10.277, 15.502], [2.038, 2.644, 11.051], [0.505, 0.553, 12.501], [2.699, 10.399, 12.799], [2.566, 8.214, 12.101], [4.623, 6.848, 12.394], [0.834, 3.63, 10.878], [3.793, 8.676, 15.67], [3.6, 4.989, 12.868], [9.19, 10.338, 19.654], [8.125, 9.804, 16.505], [8.521, 9.216, 15.142], [4.404, 0.239, 14.155], [1.998, 9.526, 14.565], [0.097, 2.721, 13.081], [1.718, 3.843, 14.516]]}, "run_times": ["melt and quench of 2 cells with the learned potential PET-MAD, 64 runs (163 atoms): 2,070 to 7,181 s each on 4 vCPUs (AMD EPYC, Intel Xeon).", "r²SCAN relaxation in VASP, 127 runs (163 atoms): 736 to 7,932 s each on 16 vCPUs (AMD EPYC, Intel Xeon).", "HSE06 single point in VASP, 4 runs (163 atoms): 1,262 to 3,246 s each on 16 vCPUs (AMD EPYC)."]}